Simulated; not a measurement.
{"formula": "FeGa2Se4", "space_group": "P-42m", "property": "magnetic ordering temperature, exchange couplings and magnons", "method": {"name": "r²SCAN fit to collinear orders' energies, with a classical Monte Carlo", "program": "The DFT code and UppASD 6.0.2", "known_error": "On insulators in our tests, it came within a quarter of the measured ordering temperature for 8 of 17, and was mostly too high."}, "notes": ["The couplings are from the energies of collinear orders, with the relaxed crystal held. 14 runs were made, in cells of up to 28 atoms. The k-meshes have 32 to 75 points.", "The magnons are from linear spin-wave theory without anisotropy.", "The Curie–Weiss temperature is much rougher than an ordering temperature, and can have the wrong sign where couplings compete.", "A coupling's neighbours are the number of such pairs that an atom of its first site has, on average.", "With the same couplings, quantum spins S would have mean-field and Curie–Weiss temperatures (S + 1)/S times as large as these classical ones.", "For Cr, Mn, Fe and Ni, r²SCAN's couplings are about 1.2 to 2.2 times too strong (judging by Alaei et al., arXiv:2504.15764). Classical spins order too low, which partly hides that in the temperature.", "The remaining notes are on the crystal's structure and ground state.", "r²SCAN can choose the wrong magnetic order, or give one to a crystal that really has none."], "caution": "The crystal's structure or ground state is in some doubt; see the notes after the results.", "structure": {"cell": {"a": 5.442, "c": 5.73}, "sites": [["Fe", "1a", 0, 0, 0], ["Ga", "2f", 0.5, 0, 0.5], ["Se", "4n", 0.2619, 0.2619, 0.2418]], "relaxed_in": "r²SCAN", "starting_structure": "a calculated one from the Materials Project"}, "values": {"neel_temperature_K": 51, "mean_field_temperature_K": 70, "curie_weiss_temperature_K": -115, "model_keeps_the_order": true, "magnon_bandwidth_meV": 11, "fastest_magnon_speed_km_per_s": 7.8, "slowest_magnon_speed_km_per_s": 5.2, "mean_spins_with_what_they_induce_μB": {"Fe": 4.0}, "chief_couplings": [{"pair": "Fe–Fe", "distance_Å": 5.44, "neighbours": 4, "spins": "half opposed", "J_meV": -0.81}, {"pair": "Fe–Fe", "distance_Å": 5.73, "neighbours": 2, "spins": "opposed", "J_meV": -2.97}, {"pair": "Fe–Fe", "distance_Å": 7.7, "neighbours": 4, "spins": "opposed", "J_meV": -3.07}, {"pair": "Fe–Fe", "distance_Å": 7.9, "neighbours": 8, "spins": "half opposed", "J_meV": -1.05}]}, "ground_state": {"method": "r²SCAN", "program": "dft", "energy_above_hull_meV_per_atom": 3, "magnetic_order": "antiferromagnetic"}, "notes_on_the_results": {"notes": ["They are fitted to E = −Σ J e·e over pairs of unit vectors, so a positive J favours parallel spins. There are 4 couplings, out to 7.9 Å, which take in those of longer bonds. The fit misses the energies by 0.21 meV per spin, where those energies span 24 meV per spin.", "All of one atom's couplings add up to: Fe +18.2 meV. In such a sum each counts as positive where it favours this order. In the model, parallel spins lie 24 meV per spin above this order, with the structure held.", "In the model this order is stable against every small turn, so no spiral, canting or other order lies lower.", "The remaining notes are on the crystal's structure and ground state.", "Without a U, the gap in r²SCAN of a compound with moments on an open d shell can be several times too narrow."]}, "run_times": {"this_property": ["r²SCAN single point, 10 runs (14 atoms, spin-polarised): from 18 s to 58 s (both of those: 54 k-points) on 4 vCPUs (AMD EPYC), summing to 4.8 min.", "r²SCAN single point, 4 runs (28 atoms, 32 k-points, spin-polarised): 20 to 44 s each on 16 vCPUs (AMD EPYC), summing to 2.2 min.", "UppASD, classical Heisenberg Monte Carlo temperature scan with the model's ground state and spin waves (2 spins and 18 couplings per cell, supercells of some thousands of spins): 18 s on 16 vCPUs (Intel Xeon).", "Together these used 60 vCPU-minutes."]}}